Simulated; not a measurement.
{"formula": "YZrP", "space_group": "I4/mmm", "property": "Bader charges", "method": {"name": "r²SCAN, with Bader's analysis of the density", "program": "our DFT code", "known_error": "In our tests on over 100 crystals, our DFT code's and VASP's mean charges of an element differed by 0.01 e in the median, and by about 0.3 e at most, in perchlorates, where our DFT code's match a calculation with all the electrons."}, "notes": ["A Bader charge is not an oxidation state: in a salt it's usually smaller, and in an alloy it also counts how the atoms share the space.", "Our own script averages the atoms' charges, and gives any maximum of the density on a bond between two like atoms of a non-metal or metalloid to those atoms.", "Electrons between the atoms, as in an electride, count as an atom's unless the density has a maximum there."], "caution": "The crystal's structure or ground state is in some doubt; see the notes after the results.", "values": {"mean_charges_e": {"Y": 1.49, "Zr": 0.63, "P": -2.12}, "mean_basin_volumes_Å3": {"Y": 17.2, "Zr": 17.8, "P": 27.8}}, "structure": {"cell": {"a": 4.011, "c": 15.608}, "sites": [["Y", "4e", 0, 0, 0.1787], ["Zr", "4c", 0, 0.5, 0], ["P", "4e", 0, 0, 0.3707]], "relaxed_in": "r²SCAN", "starting_structure": "a calculated one from the Alexandria database"}, "ground_state": {"method": "r²SCAN", "program": "our DFT code", "energy_above_hull_meV_per_atom": 73, "magnetic_order": "ferromagnetic", "kind_of_order_is_decided_in_this_method": false}, "notes_on_the_results": {"notes": ["The remaining notes are on the crystal's structure and ground state.", "The magnetic order is undecided, since the lowest states are too close to rank with confidence. DFT often gives a metal weak moments that the real one lacks, so this one's may not be real."]}, "run_times": {"this_property": ["Our DFT code, r²SCAN single point with Bader charges (6 atoms, 784 k-points, spin-polarised): 67 s on 4 vCPUs (AMD EPYC)."]}}